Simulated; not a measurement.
{"formula": "CaTi2O5", "space_group": "Pbam", "property": "point defect", "of": {"defect": "interstitial O"}, "method": {"name": "HSE06 supercell at one k-point, with the atoms held where r²SCAN left them after a search in PBEsol, and corrected for its size", "program": "VASP 6.6.1, with our DFT code for the band gap and the permittivities, and pydefect 0.10.1 for the correction"}, "notes": ["Charges from +4 to −2 were calculated, in a supercell of 64 atoms whose images lie 9.6 Å apart. There, at one mean-value k-point, away from Γ, VASP relaxed 23 defect structures with PBEsol, and then, with r²SCAN, the best at each charge that the defect held. A relaxation stops, often at its first step in the second functional, once it is predicted to gain under 4 meV more in the first or 8 meV in the second, and that gain is counted. One that runs out of steps may have up to 50 meV left. The size correction (after Kumagai and Oba) uses a static permittivity of 15 to 44 by axis.", "Only its likeliest places were calculated, so a lower one may have been missed.", "The remaining notes are on the crystal's structure and ground state.", "In a wide-gap oxide of Ti, V, Nb, Ta, Mo or W, the gap in r²SCAN is typically 0 to 15% below the measured edge of absorption, by our tests."], "caution": "Some of these results are doubtful; see the notes after them.", "values": {"stable_charges": null, "transition_levels": null}, "structure": {"cell": {"a": 7.559, "b": 8.531, "c": 5.854}, "sites": [["Ca", "4g", 0.1362, 0.3353, 0], ["Ti", "4e", 0, 0, 0.2407], ["Ti", "4h", 0.1152, 0.6424, 0.5], ["O", "4f", 0, 0.5, 0.2871], ["O", "4g", 0.1566, 0.0564, 0], ["O", "4h", 0.1585, 0.0742, 0.5], ["O", "8i", 0.1046, 0.7946, 0.2606]], "relaxed_in": "r²SCAN", "starting_structure": "a guess, made by putting other elements into another crystal's structure, and relaxing or resizing it with learned potentials"}, "ground_state": {"method": "r²SCAN", "program": "our DFT code", "energy_above_hull_meV_per_atom": 0, "magnetic_order": "none"}, "notes_on_the_results": {"notes": ["VASP then ran HSE06 on seven of the defect's structures and on the perfect cell, with the atoms held. Those are the states that were stable in r²SCAN or might become so, and the hybrid hasn't tested any other charge. The valence-band top is the perfect cell's highest level, moved by r²SCAN's step from its k-point to the true top, and the gap of 4.3 eV is HSE06's by our DFT code.", "Its levels in HSE06 aren't settled, since not every run finished soundly.", "Counting from the valence-band top, the study from r²SCAN's energies, in the same gap, has (+4/+3) at 0.06 eV; (+3/+2) at 0.71 eV; (+2/0) at 0.97 eV; (0/−2) at 2.35 eV. Not all of that study's levels are settled.", "These further numbers aren't settled. By HSE06's own states, at +3, +2, +1, 0, −1 and −2, (+3/+2) lies 0.65 eV above the valence-band top, (+2/0) lies 1.13 eV above the valence-band top and (0/−2) lies 1.76 eV below the conduction-band bottom."], "on_the_method": {"known_error": "This sort of defect wasn't checked systematically, but donors' levels deeper than 0.1 eV were 0.3 eV from measured ones on average, and anion vacancies' 0.5 eV."}}, "run_times": {"this_property": ["Our DFT code, r²SCAN single point (32 atoms, 24 k-points): 18 s on 4 vCPUs (AMD EPYC).", "Our DFT code, HSE06 single point with band energies (32 atoms, 16 k-points, bands at 4 k-points): 3.1 min on 16 vCPUs (AMD EPYC).", "Our DFT code, r²SCAN single point with band energies (32 atoms, 54 k-points, bands at 4 k-points): 24 s on 4 vCPUs (AMD EPYC).", "Our DFT code, r²SCAN DFPT Γ-point phonons, permittivity and Born charges with their ground state (32 atoms, 24 k-points, further k-points of its own for the field's response): 92 s on 16 vCPUs (AMD EPYC).", "pydefect, finite-size charge corrections, 29 runs: 2 to 4 s each on 4 vCPUs, summing to 67 s.", "Its runs, timed or not, include those on the perfect crystal, and the semilocal search for the defect's structures."]}}